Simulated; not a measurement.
{"formula": "Sr2RhIr3Ge4", "space_group": "P-4m2", "property": "plasma frequency and Fermi velocity", "method": {"name": "r²SCAN", "program": "The DFT code and BoltzTraP2 26.3.1", "known_error": "In our tests on 28 metals, its plasma frequencies missed the measured ones by 13% in the median and were mostly too high, most of all in the magnets Fe and FeSn, at 1.7 and 2.6 times the measured."}, "notes": ["BoltzTraP2 interpolated the bands from 680 irreducible k-points. The sums over the Fermi surface are at 300 K, without spin–orbit coupling. The plasma frequency is Drude's, unscreened. All electrons are taken to have one mean free path λ, which isn't calculated. Correlations that make electrons heavier are left out."], "structure": {"cell": {"a": 4.294, "c": 10.189}, "sites": [["Sr", "2g", 0, 0.5, 0.2508], ["Rh", "1a", 0, 0, 0], ["Ir", "1b", 0.5, 0.5, 0], ["Ir", "2g", 0, 0.5, 0.6258], ["Ge", "1c", 0.5, 0.5, 0.5], ["Ge", "1d", 0, 0, 0.5], ["Ge", "2g", 0, 0.5, 0.8749]], "relaxed_in": "r²SCAN", "starting_structure": "a calculated one from the Alexandria database"}, "values": {"plasma_frequency_eV": 3.81, "rms_fermi_velocity_1e5_m_per_s": 4.89, "resistivity_times_mean_free_path_1e-16_ohm_m2": 17.8, "lowest_plasma_frequency_eV": 1.81, "highest_plasma_frequency_eV": 4.49, "resistivity_times_mean_free_path_along_best_axis_1e-16_ohm_m2": 12.9, "resistivity_times_mean_free_path_along_worst_axis_1e-16_ohm_m2": 70.9}, "ground_state": {"method": "r²SCAN", "program": "dft", "energy_above_hull_meV_per_atom": 62, "magnetic_order": "none"}, "notes_on_the_results": {"notes": ["The plasma frequency is 4.49 eV in the ab plane and 1.81 along c, with a root mean square of 3.81. On their own k-mesh, these sums have 0.44 states per eV and atom at the Fermi level.", "The resistivity times λ is 12.9 × 10⁻¹⁶ Ω m² in the ab plane and 70.9 along c, with a harmonic mean of 17.8."]}, "run_times": {"this_property": ["r²SCAN single point with band energies (10 atoms, 256 k-points, bands at 50 k-points): 30 s on 4 vCPUs (AMD EPYC).", "r²SCAN single point with band energies, 6 runs (10 atoms, 256 k-points): from 19 s (bands at 126 k-points) to 41 s (bands at 680 k-points) on 16 vCPUs (AMD EPYC), summing to 2.9 min.", "BoltzTraP2, band interpolation and Boltzmann transport, 4 runs (10 atoms, 10 bands): from 3 s (50 irreducible k-points) to 7 s (680 irreducible k-points) on 4 vCPUs (AMD EPYC), summing to 21 s.", "Together these used 49 vCPU-minutes."]}}